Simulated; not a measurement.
{"formula": "TaCo2B", "space_group": "P2_1/c", "property": "surface energy and work function", "of": {"face": "(0 1 0)", "termination": "2 Co, with TaB at 1.10 Å beneath it as cut"}, "method": {"name": "r²SCAN on a slab", "program": "dft", "known_error": "In our r²SCAN tests on four faces of Fe and Ni, work functions were 0.25 to 1.0 eV too low, and Fe's mean surface energy matched measurement; other magnets' are untested."}, "notes": ["The slab was started in the crystal's magnetic order, and no other was tried at the face.", "The surface stress is rough: in our test on one face of a metal, it went from 0.8 to 1.9 N/m with the mesh and the thickness.", "The moments are sizes, for each element's outermost atoms, however deep those lie. Each is within a sphere whose radius is about 0.4 of its atom's shortest bond, so a change in that bond at the face changes the value by that alone.", "The cut breaks 29.9 Ta–Co (2.60 to 2.65 Å), 22.4 Co–Co (2.33 to 2.62 Å), 15.0 Co–B (2.08 to 2.40 Å) and 3.7 Ta–Ta (3.14 Å) bonds per nm², for the two new faces together.", "The slab is bare and stoichiometric. A learned potential (PET-OMat) chose its cut and starting positions, from which r²SCAN relaxed it. A reconstruction may have been missed, and no other thickness was tried.", "The values leave out spin–orbit coupling.", "The remaining notes are on the crystal's structure and ground state.", "r²SCAN puts the magnetic metals Cr, Fe and Co too low in energy beside many of their compounds, so one that has been made can seem unstable, most of all where that element is among its competing phases.", "r²SCAN can give a metal moments that are too large, or that the real one lacks, and can choose the wrong order."], "values": {"surface_energy_J_per_m2": 3.43, "work_function_eV": 4.4, "tensile_surface_stress_averaged_over_directions_N_per_m": 4.2, "outer_atoms_move_out_from_slab_middle_A": {"Co": -0.08}, "moment_within_spheres_of_topmost_atoms_μB": {"Co": 1.33}, "their_moment_within_spheres_in_the_crystal_μB": {"Co": {"least": 0.59, "greatest": 1.18}}}, "structure": {"cell": {"a": 4.576, "b": 6.387, "c": 6.232, "beta": 110.31}, "sites": [["Ta", "4e", 0.1165, 0.2328, 0.0286], ["Co", "4e", 0.2843, 0.556, 0.8464], ["Co", "4e", 0.3038, 0.5555, 0.3009], ["B", "4e", 0.4505, 0.7247, 0.6145]], "relaxed_in": "r²SCAN", "starting_structure": "a calculated one from the Materials Cloud three-dimensional crystals database, as copied in the data set Massive Atomic Diversity", "slab": {"atoms": 64, "thickness_A": 12.8, "surface_cell": {"a": 6.32, "b": 8.92, "gamma": 108.5}}}, "ground_state": {"method": "r²SCAN", "program": "dft", "energy_above_hull_meV_per_atom": 27, "magnetic_order": "antiferromagnetic"}, "notes_on_the_results": {"notes": ["Another cut of this face gives 3.39 J/m²."]}, "run_times": {"this_property": ["The learned potential PET-OMat, first guess at the structure, which DFT may not use (32 atoms): 9 s on 4 vCPUs (AMD EPYC).", "The learned potential PET-OMat, screening and relaxations of candidate slabs, 3 runs (at most 96 atoms): from 53 s (1 face) to 3.0 min (8 faces) on 16 vCPUs (AMD EPYC), summing to 5.0 min.", "r²SCAN relaxation in a fixed cell, 5 runs (spin-polarised, cell with vacuum): from 2.8 min (64 atoms, 25 k-points, 6 steps) to 5.0 min (96 atoms, 20 k-points, 7 steps) on 16 vCPUs (AMD EPYC), summing to 20 min.", "r²SCAN single point, 8 runs (spin-polarised): from 2.3 min (32 atoms, 588 k-points) to 9.3 min (96 atoms, 42 k-points, cell with vacuum) on 16 vCPUs (AMD EPYC), summing to 32 min.", "Together these used 15 vCPU-hours.", "These runs were for 5 cuts of its faces together."]}}